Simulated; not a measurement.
{"formula": "Sr3Nb2MoO9", "space_group": "P-3m1", "property": "band gap", "method": {"name": "HSE06, without phonons or spin–orbit coupling", "program": "dft", "known_error": "In our tests HSE06 and r²SCAN disagreed on which magnets are half-metals, as on Co₂MnSi and Co₂FeSi, and we have no test of one spin's gap against measurement."}, "notes": ["HSE06 exaggerates a metal's splitting of the spins, and can make a half-metal of one that really has no such gap, or no moments.", "The calculation keeps the crystal's symmetry, so it could miss a gap that needs orbitals or charges to order, or atoms to pair.", "Spin–orbit coupling, which is left out, can open a gap in a partly filled 4d or 5d shell.", "An atomic sphere holds only a third to three quarters of a 4d or 5d ion's spin.", "The remaining notes are on the crystal's structure and ground state.", "r²SCAN+U can choose the wrong magnetic order, or give one to a crystal that really has none."], "caution": "The crystal's structure or ground state is in some doubt; see the notes after the results.", "structure": {"cell": {"a": 5.714, "c": 7.017}, "sites": [["Sr", "1a", 0, 0, 0], ["Sr", "2d", "1/3", "2/3", 0.3379], ["Nb", "2d", "1/3", "2/3", 0.8313], ["Mo", "1b", 0, 0, 0.5], ["O", "3e", 0.5, 0, 0], ["O", "6i", 0.1697, 0.8303, 0.673]], "relaxed_in": "r²SCAN+U (U = 2.7 eV on Mo)", "starting_structure": "a calculated one from the Alexandria database"}, "values": {"band_gap_eV": 0.0, "gap_of_one_spin_eV": 1.54, "sizes_of_the_largest_moments_within_atomic_spheres_μB": {"Mo": 1.42, "Nb": 0.13}}, "ground_state": {"method": "r²SCAN+U", "program": "dft", "energy_above_hull_meV_per_atom": 52, "band_gap_eV": 0.0, "magnetic_order": "ferromagnetic"}, "notes_on_the_results": {"notes": ["It is a half-metal in HSE06: the majority spin has a gap of 1.54 eV, with the Fermi level about 1.1 eV above the gap's lower edge.", "In r²SCAN+U it is a half-metal too.", "The remaining notes are on the crystal's structure and ground state.", "The lowest calculated mixture of competing phases rests on the fitted energy of Mo, with which that metal's compounds are usually off by 0.1 eV for each of its atoms, and seldom by over 0.3. Alloys and other metal-rich compounds of Mo are left out in r²SCAN+U, and one of them might lower the mixture.", "The Mo ions lie on a symmetry axis and, by a rough count from the net moment, may have their d level partly filled. Uniform strains that split it led to no clearly lower state, but no run started from a Jahn–Teller distortion that alternates from ion to ion. So r²SCAN+U could have missed a gap that needs such a distortion, or an order of the orbitals or charges.", "The ground state's Fermi level lies about 0.8 eV above a gap of about 0.6 eV, with 1 electron between them for every 15 atoms.", "The crystal comes out as a metal with its U, which suits insulators: a U favours moments, and an order of charges or orbitals that would open a gap can be missed."]}, "run_times": {"this_property": ["HSE06 single point with band energies (15 atoms, 100 k-points, bands at 6 k-points, spin-polarised): 4.0 min on 16 vCPUs (AMD EPYC).", "PBEsol+U single point, 2 runs (15 atoms, 18 k-points, spin-polarised): 7 s each on 4 vCPUs (AMD EPYC).", "PBEsol+U search for the lowest filling of the orbitals (15 atoms, 18 k-points, spin-polarised, light settings): 39 s on 4 vCPUs (AMD EPYC).", "HSE06 single point with band energies, with its SCF unconverged, 2 runs (15 atoms, 100 k-points, bands at 6 k-points, spin-polarised): 73 s to 2.4 min each on 16 vCPUs (AMD EPYC).", "Together these used 2.1 vCPU-hours."]}}